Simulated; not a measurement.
{"formula": "Ag2InGaTe2Se2", "space_group": "C2", "property": "Raman spectrum", "method": {"name": "harmonic modes at Γ, from force constants by displacements in r²SCAN+rVV10, and Born charges and Raman tensors by perturbation theory in r²SCAN, with Placzek's formula for a powder's areas at 532 nm and 300 K, off resonance", "program": "The DFT code, with our own scripts for the modes, their symmetries and their areas", "known_error": "In our tests on 40 insulators, half of 110 measured Raman lines were met within 1.4%, and nine in ten within 7%."}, "notes": ["Strongest means of largest area. Widths aren't calculated, and a narrow line may stand taller.", "Only a few kinds of bond are examined in naming a mode's motion, so it may also stretch others.", "Stability away from Γ wasn't calculated.", "The values leave out spin–orbit coupling.", "The remaining notes are on the crystal's structure and ground state.", "r²SCAN+rVV10 puts Cu's and Ag's filled d levels too high, so such a compound's gap is typically 0.6 to 1.1 eV too narrow, and can close.", "With spin–orbit coupling a gap in r²SCAN+rVV10 is usually too narrow, so it needn't be nearer the real one than the gap without."], "caution": "Some of these results are doubtful; see the notes after them.", "values": {"lines_allowed_by_symmetry": 21, "strongest_line_cm-1": null, "strongest_line_percent_of_area": null, "strongest_line_efficiency_1e-9_per_cm_per_sr": null, "total_efficiency_1e-9_per_cm_per_sr": null, "lines": [{"frequency_cm-1": 17, "symmetry": "B", "area_percent_of_strongest": null, "kinetic_energy_and_motion": "Ag 60%, Te 20%"}, {"frequency_cm-1": 23, "symmetry": "B", "area_percent_of_strongest": null, "kinetic_energy_and_motion": "Ag 59%, Se 19%, Te 16%"}, {"frequency_cm-1": 47, "symmetry": "A", "area_percent_of_strongest": null, "kinetic_energy_and_motion": "Ag 42%, In 22%, Te 21%"}, {"frequency_cm-1": 53, "symmetry": "A", "area_percent_of_strongest": null, "kinetic_energy_and_motion": "Ag 67%, Te 16%"}, {"frequency_cm-1": 62, "symmetry": "B", "area_percent_of_strongest": null, "kinetic_energy_and_motion": "Te 38%, Ag 25%, In 22%"}, {"frequency_cm-1": 64, "symmetry": "B", "area_percent_of_strongest": null, "kinetic_energy_and_motion": "In 31%, Se 27%, Ag 21%"}, {"frequency_cm-1": 108, "symmetry": "B", "area_percent_of_strongest": null, "kinetic_energy_and_motion": "Ag 60%, Te 20%"}, {"frequency_cm-1": 117, "symmetry": "B", "area_percent_of_strongest": null, "kinetic_energy_and_motion": "Ag 51%, Se 23%"}, {"frequency_cm-1": 127, "symmetry": "A", "area_percent_of_strongest": null, "kinetic_energy_and_motion": "Te 47%, Ag 32%"}, {"frequency_cm-1": 132, "symmetry": "A", "area_percent_of_strongest": null, "kinetic_energy_and_motion": "Te 76%, Ag 19%"}, {"frequency_cm-1": 137, "symmetry": "B", "area_percent_of_strongest": null, "kinetic_energy_and_motion": "Te 60%, Ag 40%"}, {"frequency_cm-1": 141, "symmetry": "A", "area_percent_of_strongest": null, "kinetic_energy_and_motion": "Se 79%"}, {"frequency_cm-1": 149, "symmetry": "A", "area_percent_of_strongest": null, "kinetic_energy_and_motion": "Se 48%, Te 36%"}, {"frequency_cm-1": 152, "symmetry": "B", "area_percent_of_strongest": null, "kinetic_energy_and_motion": "Se 64%, Ag 31%"}, {"frequency_cm-1": 164, "symmetry": "A", "area_percent_of_strongest": null, "kinetic_energy_and_motion": "Te 51%, Se 39%"}, {"frequency_cm-1": 178, "symmetry": "B", "area_percent_of_strongest": null, "kinetic_energy_and_motion": "In 52%, Te 46%"}, {"frequency_cm-1": 196, "symmetry": "A", "area_percent_of_strongest": null, "kinetic_energy_and_motion": "Se 57%, In 30%"}, {"frequency_cm-1": 197, "symmetry": "B", "area_percent_of_strongest": null, "kinetic_energy_and_motion": "Se 61%, In 36%"}, {"frequency_cm-1": 211, "symmetry": "B", "area_percent_of_strongest": null, "kinetic_energy_and_motion": "Ga 69%, Te 29%"}, {"frequency_cm-1": 218, "symmetry": "A", "area_percent_of_strongest": null, "kinetic_energy_and_motion": "Ga 52%, Se 40%; stretches Ga–Se"}, {"frequency_cm-1": 228, "symmetry": "B", "area_percent_of_strongest": null, "kinetic_energy_and_motion": "Ga 54%, Se 45%; stretches Ga–Se"}], "optical_modes_by_where_symmetry_allows_them": {"Raman and infrared": "9A + 12B"}, "mean_electronic_permittivity": 8.92}, "structure": {"cell": {"a": 8.83, "b": 11.851, "c": 6.151, "beta": 134.28}, "sites": [["Ag", "2a", 0, 0, 0], ["Ag", "2b", 0, 0.7795, 0.5], ["In", "2a", 0, 0.5123, 0], ["Ga", "2b", 0, 0.2735, 0.5], ["Te", "4c", 0.2356, 0.1477, 0.4864], ["Se", "4c", 0.225, 0.3864, 0.9617]], "relaxed_in": "r²SCAN+rVV10", "starting_structure": "a calculated one from the Materials Project"}, "ground_state": {"method": "r²SCAN+rVV10", "program": "dft", "energy_above_hull_meV_per_atom": 24, "magnetic_order": "none"}, "notes_on_the_results": {"notes": ["In r²SCAN+rVV10 the least direct gap is only 0.65 eV, under our limit of 0.7 eV, below which a response of third order depends strongly on the gap, and may not be converged. So the lines' areas are unsettled, and nothing that rests on them counts as a value.", "Its lines under 50 cm⁻¹ aren't counted among the strongest, in the shares or in the efficiencies. They lie close to the laser's own line, and their areas go nearly as the inverse square of an unsure frequency. As calculated, and in percent of the strongest line above 50 cm⁻¹, those areas are 7 at 17, 4 at 23 and 6 at 47 cm⁻¹.", "By the unsettled areas, the line of largest area above 50 cm⁻¹, at 149 cm⁻¹ and of symmetry A, has an efficiency of 13498 × 10⁻⁹ per cm and steradian, and 58% of the area of all the transverse lines above 50 cm⁻¹. Together, they have 23343 × 10⁻⁹ per cm and steradian.", "In the vibration at 149 cm⁻¹, with the largest move of an atom taken as 0.1 Å, the first-order changes of length include +0.02 Å for Ga–Se (2.43 Å long), +0.02 Å for Ga–Te (2.61 Å long), +0.04 Å for In–Se (2.62 Å long), −0.09 to −0.05 Å for Ag–Se (2.64 to 2.69 Å long, and changing most at 2.69), −0.03 to −0.01 Å for Ag–Te (2.76 to 2.77 Å long) and +0.10 Å for In–Te (2.78 Å long).", "With a least direct gap of only 0.65 eV in r²SCAN+rVV10, the Raman strengths are rough, and in our test a gap of 1.2 eV gave ZnO the wrong strongest line. They grow fast as a gap narrows, so any error in the gap shows in them, and a laser of 2.33 eV that is near the real gap, or above it, gives other strengths, by resonance.", "The lowest frequency is too near zero to tell whether the crystal would distort, since for such a vibration a real one under 20 cm⁻¹ can't be told from an imaginary one.", "Polar modes are given at their transverse frequencies, with only the Raman area that is scattered within about 15 cm⁻¹ of those. Their longitudinal and oblique waves scatter at other frequencies, up to 241 cm⁻¹, and are left out of the lines, the total and the shares."]}, "run_times": {"this_property": ["r²SCAN+rVV10 finite-difference Γ-point phonons with their ground state (8 atoms, 180 k-points): 11 s on one H100 GPU.", "r²SCAN DFPT permittivity and Born charges with their ground state (8 atoms, 180 k-points, further k-points of its own for the field's response): 3.7 min on 16 vCPUs (AMD EPYC).", "r²SCAN DFPT Raman tensors and χ⁽²⁾ with their ground state (8 atoms, 4×4×4 k-mesh, 539-point k-mesh for the density and further k-points of its own for the field's response): 16 min on 16 vCPUs (AMD EPYC).", "Together these used 5.4 vCPU-hours and 11 s of an H100."]}}